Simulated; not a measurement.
{"formula": "Cu5Zn4Te3O18", "space_group": "C2/c", "property": "Bader charges", "method": {"name": "r²SCAN+U (U = 3 eV on Cu), with Bader's analysis of the density", "program": "our DFT code", "known_error": "In our tests on over 100 crystals, our DFT code's and VASP's mean charges of an element differed by 0.01 e in the median, and by about 0.3 e at most, in perchlorates, where our DFT code's match a calculation with all the electrons."}, "notes": ["Sites are numbered by element in the order of the structure's list, and are given only where an element's atoms differ by 0.05 e or more.", "A Bader charge is not an oxidation state: in a salt it's usually smaller, and in an alloy it also counts how the atoms share the space.", "Our own script averages the atoms' charges, and gives any maximum of the density on a bond between two like atoms of a non-metal or metalloid to those atoms.", "The values leave out spin–orbit coupling.", "The remaining notes are on the crystal's structure and ground state.", "In our tests on ten oxides and oxychlorides of divalent Cu, the gap in r²SCAN with a U missed measured ones by 0.4 eV on average, and was from 1.0 too narrow to 0.4 too wide.", "r²SCAN+U can choose the wrong magnetic order, or give one to a crystal that really has none."], "caution": "The crystal's structure or ground state is in some doubt; see the notes after the results.", "values": {"mean_charges_e": {"Cu": 1.27, "Zn": 1.38, "Te": 3.41, "O": -1.23}, "charges_of_unlike_sites_e": {"O1": -1.24, "O2": -1.23, "O3": -1.21, "O4": -1.26, "O5": -1.2, "O6": -1.22, "O7": -1.2, "O8": -1.26, "O9": -1.22}, "mean_basin_volumes_Å3": {"Cu": 9.4, "Zn": 9.8, "Te": 8.6, "O": 12.4}}, "structure": {"cell": {"a": 14.863, "b": 8.807, "c": 10.333, "beta": 96.13}, "sites": [["Cu", "4e", 0, 0.1687, 0.25], ["Cu", "8f", 0.1505, 0.1645, 0.7646], ["Cu", "8f", 0.1641, 0.3051, 0.0511], ["Zn", "8f", 0.0194, 0.3432, 0.5367], ["Zn", "8f", 0.2016, 0.1379, 0.4195], ["Te", "4a", 0, 0, 0], ["Te", "8f", 0.1584, 0.492, 0.2995], ["O", "8f", 0.071, 0.1545, 0.4202], ["O", "8f", 0.0704, 0.1711, 0.9477], ["O", "8f", 0.0754, 0.0093, 0.6611], ["O", "8f", 0.0754, 0.4961, 0.4287], ["O", "8f", 0.0983, 0.3321, 0.1994], ["O", "8f", 0.0988, 0.3496, 0.6953], ["O", "8f", 0.2183, 0.3318, 0.8864], ["O", "8f", 0.237, 0.3515, 0.4001], ["O", "8f", 0.2492, 0.4733, 0.1698]], "relaxed_in": "r²SCAN+U (U = 3 eV on Cu)", "starting_structure": "a calculated one from the Materials Project"}, "ground_state": {"method": "r²SCAN+U", "program": "our DFT code", "energy_above_hull_meV_per_atom": 27, "magnetic_order": "antiferromagnetic", "kind_of_order_is_decided_in_this_method": false}, "notes_on_the_results": {"notes": ["The remaining notes are on the crystal's structure and ground state.", "The magnetic order is undecided, since the lowest states are too close to rank with confidence."]}, "run_times": {"this_property": ["Our DFT code, r²SCAN+U single point with Bader charges (60 atoms, 60 k-points, spin-polarised): 6.1 min on 16 vCPUs (AMD EPYC)."]}}